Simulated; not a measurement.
{"formula": "Cd3BeS4", "space_group": "P-43m", "property": "point defect", "of": {"defect": "Cl on S's site"}, "method": {"name": "r²SCAN supercell at one k-point, searched from several starting structures in PBEsol, corrected for its size, and set against HSE06's band edges", "program": "VASP 6.6.1, with our DFT code for the band edges and the permittivity, and pydefect 0.10.1 for the correction"}, "notes": ["The remaining notes are on the crystal's structure and ground state.", "The gap in r²SCAN is typically 20 to 30% too narrow, by our tests."], "caution": "Some of these results are doubtful; see the notes after them.", "values": {"host_band_gap_eV": 2.76, "stable_charges": [1, -1], "further_charges_may_be_stable": true, "transition_levels": [{"charges": "+1/-1", "above_valence_band_eV": 2.62, "below_conduction_band_eV": 0.14}], "formation_energy_with_fermi_level_at_valence_band_top_eV": {"+1": -1.43, "-1": 3.81}, "formation_energy_with_fermi_level_in_mid_gap_eV": -0.05, "growth_for_these_energies": {"favours_the_defect": "most", "chemical_potentials_from_elements_at_0_K_eV": {"Cl": -2.07, "S": -1.62}, "in_equilibrium_with": ["the phases into which the crystal would decompose, in its place", "elemental Cd", "solid CdS from the Materials Project", "solid CdCl₂ from the Materials Project"]}}, "structure": {"cell": {"a": 5.616}, "sites": [["Cd", "3c", 0, 0.5, 0.5], ["Be", "1a", 0, 0, 0], ["S", "4e", 0.2216, 0.2216, 0.2216]], "relaxed_in": "r²SCAN", "starting_structure": "a calculated one from the Alexandria database"}, "ground_state": {"method": "r²SCAN", "program": "our DFT code", "energy_above_hull_meV_per_atom": 51, "magnetic_order": "none"}, "notes_on_the_results": {"notes": ["Charges from +1 to −3 were calculated, in a supercell of 48 atoms whose images lie 9.7 Å apart. There, at one mean-value k-point, away from Γ, VASP relaxed 20 defect structures with PBEsol, and then, with r²SCAN, the best at each charge that the defect held. A relaxation stops, often at its first step in the second functional, once it is predicted to gain under 4 meV more in the first or 8 meV in the second, and that gain is counted. One that runs out of steps may have up to 50 meV left. The size correction (after Kumagai and Oba) uses a static permittivity of 9.0.", "Aligned by the mean electrostatic potential, HSE06's valence-band top lies 0.42 eV below r²SCAN's, and its conduction-band bottom 0.16 eV above r²SCAN's, whose gap is 2.18 eV with the supercell's settings. Unless it is said below, a deep level stays put while those edges move, so its depth changes by that edge's shift.", "The level (+1/−1) is where those two charges cross, but the charge 0 may be stable between them, since the search for a trapped electron found only one that has at most a quarter of its orbital on any one atom, and whose depth this method can't give. The charge of −1 may not be stable at all, since the state at a charge of 0 may lie lower.", "At a charge of +1, it has 1 Be at 2.24 Å and 3 Cd at 2.81 Å, where S had 1 Be at 2.16 Å and 3 Cd at 2.54 Å. At a charge of −1, it has 1 Be at 1.94 Å and 3 Cd at 2.83 Å, where S had 1 Be at 2.16 Å and 3 Cd at 2.54 Å, and lies 0.8 Å off the site.", "These energies put the crystal 51 meV per atom above its competing phases of other formulas, so it is taken as level with them, which narrows the chemical potentials' range or fixes them.", "These further numbers aren't settled. A state at a charge of 0 isn't counted, since a carrier might trap itself more deeply. If it is counted, then by r²SCAN's own states, at +1, 0, −1, −2 and −3, (+1/0) lies 0.25 eV inside the conduction band. At a charge of 0 the search for a trapped electron found one that is bound by 0.01 eV, but only 21% of it lies on its leading atom. The distortion that traps the electron costs 1.31 eV, so that its light would peak at 1.43 eV.", "With the Fermi level at the valence-band top, the formation energy is 7.66 eV at a charge of −2 and 11.45 eV at −3. By these runs those charges are never stable, and in a larger cell the defect may not keep them.", "Cl₂ is taken as no richer than at 1000 K and 1 bar, and all else is at 0 K. With the Fermi level less than 1.43 eV above the valence-band top its energy is below zero, so it would form until it had pushed the Fermi level back. No growth is in equilibrium with so unstable a crystal. Its own atoms' chemical potentials are on average 0.05 eV higher than those that are used, and one element's may be many times that, which would shift the formation energies, but not the levels.", "Only the nearest neighbours are listed, so longer bonds may be left out. HSE06 often makes so wide a gap too narrow, by a few tenths of an eV or, in the widest, by over 2 eV, so levels may lie further from one edge or both than is given, and one just inside the true gap may be missed. The edges' error also passes into the formation energies of charged states, and of those with a shallow or localised carrier."], "on_the_method": {"known_error": "Twenty donors' levels were 0.15 eV from measured ones on average, but the seven deeper than 0.1 eV were 0.4 off and the worst 1.4; formation energies were 0.5 eV off for Schottky and Frenkel pairs, nearly all in halides, and a like calculation of neutral oxygen vacancies was 0.8 eV off."}}, "run_times": {"this_property": ["Our DFT code, r²SCAN single point (8 atoms, 54 k-points): 6 s on 4 vCPUs (AMD EPYC).", "Our DFT code, HSE06 single point with band energies (8 atoms, 54 k-points, bands at 2 k-points): 23 s on 16 vCPUs (AMD EPYC).", "Our DFT code, r²SCAN single point with band energies (8 atoms, 5×5×5 k-mesh, bands at 4 k-points): 6 s on 4 vCPUs (AMD EPYC).", "Our DFT code, r²SCAN DFPT Γ-point phonons, permittivity and Born charges with their ground state (8 atoms, 5×5×5 k-mesh, further k-points of its own for the field's response): 24 s on 16 vCPUs (AMD EPYC).", "pydefect, finite-size charge corrections, 24 runs: 2 to 3 s each on 4 vCPUs (AMD EPYC), summing to 49 s.", "Its runs, timed or not, include those on the perfect crystal, and any on an element, but not those behind its hull of competing phases."]}}